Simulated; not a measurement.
{"formula": "BiMgO3", "space_group": "P2_1/c", "property": "electronic permittivity and Born charges", "method": {"name": "HSE06 perturbation theory, with the ions held, on the structure from r²SCAN", "program": "dft", "known_error": "In our tests of HSE06 on 19 crystals without moments, the electronic permittivity was typically 2% from the measured one, and at worst 35% too low."}, "notes": ["Those differ slightly, which adds to the error of any difference between the runs, and can by itself fail a check.", "The indices and the reflectance, at normal incidence, hold well below the gap and above the vibrations, and the polarisability is by Clausius and Mossotti's relation. A single permittivity is a mean over directions, and the single index and the reflectance follow from the mean electronic permittivity. The principal indices are listed lowest first, and the birefringence is their spread.", "Tensors have x along a and y in the plane of a and b, and a Born tensor is that of the atom at its site's listed position, with a row for each direction of the field. An element's sites are numbered in the structure's order.", "The values leave out spin–orbit coupling.", "The remaining notes are on the crystal's structure and ground state.", "The gap in r²SCAN is typically 20 to 30% too narrow, by our tests.", "With spin–orbit coupling a gap in r²SCAN is usually too narrow, so it needn't be nearer the real one than the gap without."], "caution": "Some of these results are doubtful; see the notes after them.", "structure": {"cell": {"a": 5.603, "b": 5.657, "c": 9.811, "beta": 124.61}, "sites": [["Bi", "2a", 0, 0, 0], ["Bi", "2d", 0.5, 0, 0.5], ["Mg", "4e", 0.242, 0.0213, 0.7196], ["O", "4e", 0.1278, 0.1422, 0.4613], ["O", "4e", 0.2436, 0.6895, 0.3902], ["O", "4e", 0.4135, 0.1346, 0.2716]], "relaxed_in": "r²SCAN", "starting_structure": "a guess, made by putting other elements into another crystal's structure, and relaxing or resizing it with learned potentials"}, "values": {"electronic_permittivity": 5.21, "refractive_index": 2.28, "principal_refractive_indices": [2.188, 2.308, 2.347], "birefringence": 0.16, "reflectance_below_the_gap": 0.153, "electronic_polarisability_Å3_per_formula_unit": 8.92, "electronic_permittivity_tensor": [[5.32, 0, -0.06], [0, 5.51, 0], [-0.06, 0, 4.79]], "born_charges_e": [{"site": "Bi1", "mean": 5.0, "tensor": [[5.02, 0.89, -0.57], [-0.24, 5.5, 0.88], [0.39, 0.99, 4.47]]}, {"site": "Bi2", "mean": 5.23, "tensor": [[5.49, 0.68, 0.8], [-1.12, 5.17, 0.33], [-0.8, -0.59, 5.03]]}, {"site": "Mg", "mean": 2.16, "tensor": [[2.15, 0.1, 0], [0.44, 2.17, -0.14], [0, -0.09, 2.17]]}, {"site": "O1", "mean": -2.44, "tensor": [[-2.81, 1.01, -0.16], [1.29, -2.81, -0.07], [0, -0.08, -1.69]]}, {"site": "O2", "mean": -2.45, "tensor": [[-2.67, -0.85, 0.18], [-0.82, -2.87, -0.16], [0.31, -0.21, -1.82]]}, {"site": "O3", "mean": -2.39, "tensor": [[-1.92, -0.24, -0.13], [0.08, -1.83, 0.12], [-0.1, -0.07, -3.41]]}]}, "ground_state": {"method": "r²SCAN", "program": "dft", "energy_above_hull_meV_per_atom": 117, "magnetic_order": "none"}, "notes_on_the_results": {"notes": ["The field's k-mesh was a little too coarse. So HSE06's response is corrected by two thirds of the change that r²SCAN shows from that mesh to a converged one, since HSE06's electronic permittivity changed by about that share in our tests. Uncorrected, the mean electronic permittivity is 5.14.", "The structure's stability wasn't tested in HSE06. In r²SCAN a vibration at Γ is imaginary, at 73i cm⁻¹.", "The remaining notes are on the crystal's structure and ground state.", "Another structure of this formula, one built by analogy with a form of BaBiO₃, in space group R-3, lies 18 meV per atom below the crystal."]}, "run_times": {"this_property": ["HSE06 single point (20 atoms, 24 k-points): 15 s on 16 vCPUs (AMD EPYC).", "HSE06 DFPT permittivity and Born charges with their ground state (20 atoms, 24 k-points): 16 min on 16 vCPUs (AMD EPYC).", "r²SCAN DFPT permittivity and Born charges with their ground state (20 atoms, 24 k-points): 82 s on 16 vCPUs (AMD EPYC).", "r²SCAN DFPT permittivity and Born charges with their ground state (20 atoms, 75 k-points, further k-points of its own for the field's response): 23 s on 16 vCPUs (AMD EPYC).", "Together these used 4.7 vCPU-hours."]}}